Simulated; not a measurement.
{"formula": "CaRhCuGe2", "space_group": "I-4m2", "property": "orbital make-up of the electronic states", "method": {"name": "r²SCAN, with Löwdin's projections of the states", "program": "our DFT code", "known_error": "In our tests on 61 crystals, our DFT code and VASP agreed within 0.05 eV on a centre and 1 point on a share nine times in ten, but another choice of orbitals often changes a share by 10 to 60% of itself, and typically moves a centre by 0.1 eV, or by 0.3 for an early metal's d and 0.7 for a metal's p."}, "notes": ["Our DFT code projects the states on free atoms' orbitals, made orthogonal by Löwdin's method, and our own script averages over energy, so counts and shares are approximate.", "A shell's centre is the mean energy of the middle 80% of its filled states, over all its element's atoms, and its marks are the means around their 10% and 90% points. Its count includes its share of the bonds, so a formally empty shell has one too.", "Energies are from the Fermi level, and states are counted down to −12 eV, or −17 for Ge 4s and Ge 4p. A shell may have gaps between its marks, so its centre is a mean and needn't be a level. Weight in a distant band can pull a mark far out, and the centre too.", "Densities of states are of both spins, and are converged to about 5%, except beside narrow peaks and in dips. Those at the Fermi level are averaged over about 0.1 eV, so beside a steep edge they take in its tail.", "The rest of the states lies in shells that aren't named, such as most elements' outer s, or in no orbital, as between the atoms. Most metals' empty p shells aren't projected on, so their neighbours' counts and shares take in part of that weight.", "The empty d shell of Ca is projected on for the shares, and not for the counts.", "The d shell of Ca is wide enough to take in part of the neighbours' states, so its weight at the Fermi level can be too high."], "structure": {"cell": {"a": 4.131, "c": 10.343}, "sites": [["Ca", "2a", 0, 0, 0], ["Rh", "2c", 0, 0.5, 0.25], ["Cu", "2d", 0, 0.5, 0.75], ["Ge", "4e", 0, 0, 0.3759]], "relaxed_in": "r²SCAN", "starting_structure": "a calculated one from the Alexandria database"}, "values": {"filled_shells": {"Rh 4d": {"electrons_per_atom": 8.5, "centre_eV": -2.77, "lower_mark_eV": -4.8, "upper_mark_eV": -0.9}, "Cu 3d": {"electrons_per_atom": 9.7, "centre_eV": -3.5, "lower_mark_eV": -4.5, "upper_mark_eV": -2.5}, "Ge 4s": {"electrons_per_atom": 1.5, "centre_eV": -9.15, "lower_mark_eV": -10.8, "upper_mark_eV": -3.7}, "Ge 4p": {"electrons_per_atom": 3.2, "centre_eV": -3.37, "lower_mark_eV": -6.1, "upper_mark_eV": -0.6}}, "states_at_the_fermi_level_per_eV_per_atom": 0.53, "mean_states_per_eV_per_atom_in_ranges_from_the_fermi_level": {"−1.5 to 0 eV": 0.52, "−0.3 to 0 eV": 0.5, "0 to 0.3 eV": 0.5, "0 to 1.5 eV": 0.38}, "shares_at_the_fermi_level_percent": {"Rh 4d": 34, "Ge 4p": 33, "Ca 3d": 14, "Cu 3d": 7, "Ge 4s": 3, "the rest": 8}, "states_at_the_fermi_level_per_eV_per_atom_of_its_element": {"Ca 3d": 0.38, "Rh 4d": 0.9, "Cu 3d": 0.19, "Ge 4s": 0.045, "Ge 4p": 0.45}}, "ground_state": {"method": "r²SCAN", "program": "our DFT code", "energy_above_hull_meV_per_atom": 74, "magnetic_order": "none"}, "notes_on_the_results": {"notes": ["Within 1.5 eV of the Fermi level the density of states, per eV and atom and averaged over about 0.1 eV, is highest (0.65) at −0.75 eV. It stays above half of that from −1.53 to +0.88 eV, which reaches beyond those 1.5 eV. Within 1.5 eV of the Fermi level it is lowest (0.22) at the upper end of that range."]}, "run_times": {"this_property": ["Our DFT code, r²SCAN single point with density of states, 2 runs (5 atoms, 9×9×9 k-mesh, 17×17×17 k-mesh for the density of states): 37 to 44 s each on 4 vCPUs (AMD EPYC).", "Of these, the runs added for the analysis of the shells (methods run: r²SCAN) used 2.9 vCPU-minutes.", "Of these, the runs added for the analysis of the Fermi level (methods run: r²SCAN) used 2.5 vCPU-minutes.", "A calculation may also rest on runs that weren't added for it."]}}